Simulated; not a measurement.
{"formula": "Rb3KTl2I6", "space_group": "C2/m", "property": "spin–orbit splittings at the band edges", "method": {"name": "r²SCAN with spin–orbit coupling", "program": "dft", "known_error": "In our tests on 11 semiconductors with no atom heavier than tellurium, r²SCAN's split-off energies were typically 5% under the measured ones (in Carrier and Wei, arXiv:cond-mat/0403409), while its gaps are usually too narrow, and its spin splittings have had only one test against measurement (Sakano et al., arXiv:1205.3005)."}, "notes": ["The bands, and so the gap, were made self-consistent with spin–orbit coupling, with no atom moved.", "The crystal has an inversion, which with time reversal keeps every level twofold, so no band's spins are split.", "The ground state's gap with the coupling is from another run, whose band edges were sought in another way.", "Coordinates of k are in the reciprocal axes of the conventional cell.", "The remaining notes are on the crystal's structure and ground state.", "Without spin–orbit coupling, the gap in r²SCAN+rVV10 of a halide of Tl or Pb is typically about 10% too narrow.", "With spin–orbit coupling a gap in r²SCAN+rVV10 is usually too narrow, so it needn't be nearer the real one than the gap without."], "structure": {"cell": {"a": 8.744, "b": 15.143, "c": 8.743, "beta": 109.47}, "sites": [["Rb", "2a", 0, 0, 0], ["Rb", "4g", 0, 0.3322, 0], ["K", "2d", 0, 0.5, 0.5], ["Tl", "4h", 0, 0.1662, 0.5], ["I", "4i", 0.247, 0, 0.739], ["I", "8j", 0.2455, 0.3336, 0.7377]], "relaxed_in": "r²SCAN+rVV10", "starting_structure": "a calculated one from the Alexandria database"}, "values": {"r²SCAN_gap_without_the_coupling_eV": 3.85, "r²SCAN_gap_with_the_coupling_eV": 3.45, "valence_top_at": "zone-boundary point k = (0, 0, 0.5)", "conduction_bottom_at": "zone-boundary point k = (0, 0, 0.5)", "valence_spin_splitting_meV": 0, "valence_spin_splitting_coefficient_α_eV_Å": 0, "conduction_spin_splitting_meV": 0, "conduction_spin_splitting_coefficient_α_eV_Å": 0}, "ground_state": {"method": "r²SCAN+rVV10", "program": "dft", "energy_above_hull_meV_per_atom": 11, "magnetic_order": "none"}, "notes_on_the_results": {"notes": ["Without the coupling, neither edge is a threefold level that lies clear of the other bands, so no split-off energy is given."]}, "run_times": {"this_property": ["r²SCAN single point, 2 runs (12 atoms): 12 s (3×3×3 k-mesh) and 28 s (84 k-points) on 4 vCPUs (Intel Xeon).", "r²SCAN single point with band energies, 2 runs (12 atoms, 3×3×3 k-mesh): 7 s (bands at 42 k-points) and 17 s (bands at 51 k-points) on 16 vCPUs.", "r²SCAN+SOC single point with band energies (12 atoms, 3×3×3 k-mesh, with a search for the band edges over many further k-points): 11 s on 16 vCPUs (AMD EPYC).", "Together these used 12 vCPU-minutes."]}}